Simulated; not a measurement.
{"material": "amorphous Al₀.₆La₀.₄O₀.₉₁N₀.₃₉ on GaN", "family": "amorphous insulators on GaN and silicon carbide", "design": {"channel": "GaN", "host": "Al", "guest": "La", "share": 0.4, "nitrogen": 0.3}, "what": "one cell of amorphous Al₀.₆La₀.₄O₀.₉₁N₀.₃₉", "formula": "Al30La20N20O45", "method": "Quenched from the melt with the learned potential PET-MAD, which also gave the vibrations, and relaxed with its cell in r²SCAN (our DFT code). The gap with vibrations is from one snapshot, so its difference from the gap at rest is noisy. A gap is at Γ. It passes over one filled level for every 20 anions, and up to as many empty ones that are spread over fewer than ten atoms. The optical permittivity is from r²SCAN in VASP.", "check_against_measurements": {"summary": "Barriers for holes were compared with 18 photoemission values from three groups, mostly of simple oxides on GaN. A change of insulator within one group's values was 0.63 eV off, against 1.03 eV for predicting no change, but among the metal oxides alone it was hardly better than predicting no change. Barriers for electrons failed the same check (1.6 eV off, no better than no change), and oxynitrides, the interface's own dipole and the other properties are unchecked.", "properties": {"barrier for holes": {"bar": "missed, with an error in a change of 0.63 eV, where 0.5 was allowed and predicting no change gives 1.03", "least_change_taken_as_resolved": "0.65 eV"}}, "failed": {"barrier for electrons": "an error in a change of 1.63 eV, against a bar of 0.50 and 1.60 for predicting no change"}}, "known_limit": "Against 12 measured cases on GaN and SiC, ten of this method's conduction edges were within about 0.8 eV, as often high as low. MgO's was about 3 eV too low, and that of an oxide of Al and Ti 1.5 eV too high. So a change in the barrier for electrons between insulators was no better than predicting none.", "caveats": ["By our own rule, a cell is partly crystallised if its cations' strongest Bragg peak is over half a perfect crystal's. Glassy ones have 0.15 to 0.4 of it, and some lie between.", "The hybrid's gaps of these glasses can miss those of real films by about 2 eV either way. Silica's is 9.9 eV against a measured 8.9 (Afanas'ev and Stesmans, 2000), and MgO's barriers on GaN are 2.3 eV for holes and 0.1 for electrons, against a measured 1.2 and 2.8 (Supardan and colleagues, 2019)."], "quench_ps": 13.8, "partly_crystallised": false, "density_g_cm3": 4.413, "optical_permittivity_zz": 3.857, "gap_ev": {"r2scan": 3.056, "hse06": 3.884, "dielectric_dependent_pbe0": 4.687, "dielectric_dependent_pbe0_with_vibrations": 4.359}, "cations": {"Al": {"anions_around": 4.0, "median_bond_angstrom": 1.815}, "La": {"anions_around": 6.4, "median_bond_angstrom": 2.516}}, "largest_force_left_ev_angstrom": 0.04, "structure_from_learned_potential": {"lattice_angstrom": [[12.001, 0.0, 0.0], [0.0, 12.001, 0.0], [0.0, 0.0, 12.001]], "sites_fractional": [["N", 0.8232, 0.1567, 0.035], ["La", 0.6474, 0.8716, 0.3138], ["La", 0.1422, 0.1501, 0.1028], ["O", 0.659, 0.8283, 0.5375], ["La", 0.1688, 0.9026, 0.2688], ["N", 0.8574, 0.347, 0.2017], ["La", 0.2979, 0.0973, 0.623], ["Al", 0.9031, 0.6759, 0.8633], ["O", 0.4502, 0.4059, 0.3173], ["N", 0.5733, 0.8122, 0.1513], ["N", 0.4926, 0.7067, 0.6192], ["O", 0.8371, 0.7517, 0.4354], ["O", 0.1811, 0.301, 0.2045], ["O", 0.5555, 0.4277, 0.636], ["N", 0.3715, 0.6443, 0.2092], ["La", 0.9747, 0.0646, 0.6548], ["La", 0.6826, 0.5438, 0.7648], ["O", 0.5773, 0.1063, 0.1091], ["O", 0.7141, 0.178, 0.6552], ["La", 0.5733, 0.7607, 0.9587], ["Al", 0.5877, 0.6852, 0.5043], ["Al", 0.6725, 0.4228, 0.5498], ["Al", 0.5393, 0.4858, 0.0311], ["La", 0.1234, 0.5836, 0.4849], ["Al", 0.9252, 0.1412, 0.918], ["O", 0.4504, 0.9517, 0.5622], ["Al", 0.3887, 0.9507, 0.4288], ["Al", 0.3484, 0.6591, 0.6026], ["Al", 0.9108, 0.49, 0.231], ["La", 0.6235, 0.1446, 0.472], ["N", 0.1957, 0.3827, 0.4772], ["O", 0.5948, 0.5743, 0.1318], ["O", 0.4022, 0.4355, 0.0566], ["O", 0.7227, 0.9405, 0.9947], ["N", 0.0607, 0.6657, 0.7824], ["Al", 0.056, 0.9152, 0.9238], ["O", 0.3515, 0.8372, 0.3405], ["O", 0.6017, 0.1107, 0.8882], ["O", 0.3213, 0.5313, 0.6716], ["La", 0.2944, 0.4544, 0.2208], ["N", 0.1827, 0.8442, 0.8678], ["Al", 0.7857, 0.2853, 0.7296], ["N", 0.5468, 0.6947, 0.3599], ["O", 0.123, 0.4144, 0.8514], ["Al", 0.8481, 0.1943, 0.1901], ["N", 0.0763, 0.8096, 0.4102], ["N", 0.975, 0.7679, 0.9709], ["O", 0.9127, 0.2394, 0.7973], ["La", 0.6446, 0.4199, 0.2627], ["Al", 0.6832, 0.0839, 0.0109], ["Al", 0.5315, 0.853, 0.6299], ["Al", 0.9203, 0.4193, 0.5747], ["N", 0.1351, 0.2116, 0.6926], ["O", 0.544, 0.5532, 0.9026], ["O", 0.0443, 0.4484, 0.6531], ["Al", 0.9458, 0.7949, 0.3397], ["O", 0.4053, 0.3283, 0.8554], ["Al", 0.3151, 0.8468, 0.9483], ["Al", 0.168, 0.8703, 0.52], ["O", 0.7975, 0.5526, 0.3057], ["O", 0.4529, 0.2125, 0.5568], ["La", 0.3266, 0.4974, 0.8605], ["La", 0.459, 0.2401, 0.0232], ["N", 0.9534, 0.0059, 0.8536], ["O", 0.854, 0.9052, 0.2885], ["Al", 0.1144, 0.324, 0.5911], ["Al", 0.0119, 0.6643, 0.0951], ["O", 0.9777, 0.2903, 0.5274], ["O", 0.9018, 0.5238, 0.8517], ["O", 0.328, 0.1241, 0.0955], ["O", 0.6542, 0.3333, 0.4382], ["O", 0.0404, 0.4977, 0.3026], ["La", 0.3932, 0.4039, 0.5072], ["O", 0.0536, 0.213, 0.9474], ["Al", 0.2903, 0.695, 0.0924], ["O", 0.3626, 0.7015, 0.9587], ["La", 0.8217, 0.3848, 0.9998], ["O", 0.6252, 0.3697, 0.0647], ["O", 0.9264, 0.5443, 0.5001], ["La", 0.887, 0.9181, 0.0964], ["O", 0.0712, 0.9677, 0.0617], ["O", 0.3297, 0.6077, 0.4538], ["O", 0.9182, 0.5517, 0.098], ["La", 0.4407, 0.9717, 0.147], ["N", 0.7572, 0.7144, 0.8387], ["Al", 0.145, 0.7929, 0.7214], ["O", 0.1108, 0.9271, 0.6496], ["N", 0.4446, 0.9207, 0.9501], ["Al", 0.867, 0.0456, 0.3409], ["N", 0.791, 0.407, 0.6395], ["Al", 0.5018, 0.0059, 0.8428], ["O", 0.8773, 0.8847, 0.6497], ["O", 0.6893, 0.5751, 0.5157], ["O", 0.2761, 0.846, 0.0987], ["O", 0.7526, 0.1264, 0.292], ["O", 0.5077, 0.0068, 0.3537], ["Al", 0.0367, 0.5141, 0.7858], ["Al", 0.1175, 0.7094, 0.9211], ["Al", 0.8042, 0.8669, 0.5303], ["Al", 0.8132, 0.6048, 0.4382], ["O", 0.5769, 0.9091, 0.7565], ["Al", 0.3883, 0.6959, 0.3527], ["N", 0.2252, 0.7482, 0.6007], ["N", 0.9752, 0.1146, 0.2557], ["La", 0.0489, 0.302, 0.3389], ["O", 0.7049, 0.3457, 0.8389], ["O", 0.413, 0.0929, 0.7695], ["La", 0.7707, 0.9049, 0.8048], ["La", 0.5352, 0.2508, 0.7423], ["Al", 0.5257, 0.6777, 0.2051], ["O", 0.9876, 0.7574, 0.2055], ["N", 0.1568, 0.6328, 0.0482], ["Al", 0.0803, 0.2771, 0.8178], ["N", 0.2414, 0.9921, 0.4503], ["O", 0.8184, 0.0057, 0.4759]]}, "structure_after_r2scan": {"lattice_angstrom": [[11.783, -0.109, -0.235], [-0.109, 11.779, -0.039], [-0.235, -0.039, 12.445]], "sites_fractional": [["N", 0.8321, 0.1533, 0.0338], ["La", 0.6481, 0.8734, 0.3203], ["La", 0.1403, 0.1537, 0.1118], ["O", 0.6621, 0.8286, 0.54], ["La", 0.1689, 0.9037, 0.281], ["N", 0.8557, 0.3451, 0.2017], ["La", 0.29, 0.0946, 0.6249], ["Al", 0.9029, 0.6747, 0.8639], ["O", 0.4489, 0.4033, 0.3115], ["N", 0.5745, 0.8152, 0.1597], ["N", 0.4961, 0.7018, 0.6141], ["O", 0.8365, 0.749, 0.4317], ["O", 0.171, 0.3036, 0.2202], ["O", 0.5522, 0.4251, 0.6258], ["N", 0.3652, 0.6475, 0.2133], ["La", 0.969, 0.0717, 0.6577], ["La", 0.671, 0.5459, 0.7639], ["O", 0.5848, 0.1127, 0.0966], ["O", 0.7253, 0.1709, 0.66], ["La", 0.5775, 0.7666, 0.9711], ["Al", 0.5885, 0.6846, 0.5029], ["Al", 0.6725, 0.4231, 0.549], ["Al", 0.539, 0.4875, 0.031], ["La", 0.1214, 0.5807, 0.4826], ["Al", 0.9324, 0.1407, 0.9201], ["O", 0.459, 0.9547, 0.5601], ["Al", 0.3905, 0.9552, 0.4325], ["Al", 0.3477, 0.6563, 0.6012], ["Al", 0.909, 0.4918, 0.2293], ["La", 0.6264, 0.1411, 0.4779], ["N", 0.1903, 0.3754, 0.4863], ["O", 0.5866, 0.5713, 0.1393], ["O", 0.3999, 0.4304, 0.0447], ["O", 0.7206, 0.9352, 0.9871], ["N", 0.0577, 0.6696, 0.7866], ["Al", 0.0524, 0.9177, 0.9235], ["O", 0.3507, 0.8377, 0.3483], ["O", 0.6082, 0.1098, 0.8807], ["O", 0.3211, 0.5291, 0.6696], ["La", 0.2968, 0.45, 0.2017], ["N", 0.1821, 0.8493, 0.8703], ["Al", 0.7895, 0.2878, 0.7347], ["N", 0.5466, 0.6946, 0.3617], ["O", 0.1277, 0.4184, 0.8493], ["Al", 0.8488, 0.1904, 0.1875], ["N", 0.075, 0.8056, 0.4123], ["N", 0.9746, 0.7683, 0.972], ["O", 0.9184, 0.2464, 0.8066], ["La", 0.6444, 0.4063, 0.2588], ["Al", 0.6871, 0.0825, 0.0027], ["Al", 0.5337, 0.851, 0.6289], ["Al", 0.9158, 0.4145, 0.5775], ["N", 0.1349, 0.2115, 0.6989], ["O", 0.5472, 0.559, 0.909], ["O", 0.0423, 0.4506, 0.6551], ["Al", 0.9436, 0.7887, 0.3349], ["O", 0.4116, 0.3342, 0.8413], ["Al", 0.3157, 0.8547, 0.9547], ["Al", 0.1658, 0.8685, 0.5244], ["O", 0.7938, 0.5522, 0.3001], ["O", 0.4532, 0.2076, 0.555], ["La", 0.3284, 0.5017, 0.8516], ["La", 0.46, 0.2357, 0.0016], ["N", 0.9509, 0.0075, 0.8489], ["O", 0.8535, 0.9, 0.2839], ["Al", 0.1122, 0.3233, 0.5995], ["Al", 0.0122, 0.6662, 0.0934], ["O", 0.9714, 0.2814, 0.5367], ["O", 0.9031, 0.5206, 0.8558], ["O", 0.3321, 0.1413, 0.1025], ["O", 0.6584, 0.3315, 0.4387], ["O", 0.0396, 0.5044, 0.3052], ["La", 0.3909, 0.3972, 0.4959], ["O", 0.0676, 0.2112, 0.9477], ["Al", 0.29, 0.7013, 0.0946], ["O", 0.3632, 0.7072, 0.9674], ["La", 0.8204, 0.3846, 0.9993], ["O", 0.627, 0.3702, 0.0579], ["O", 0.9213, 0.5294, 0.491], ["La", 0.8855, 0.916, 0.0966], ["O", 0.0654, 0.9749, 0.0556], ["O", 0.3271, 0.6079, 0.4548], ["O", 0.9137, 0.5524, 0.1], ["La", 0.4455, 0.984, 0.1493], ["N", 0.7557, 0.7135, 0.8363], ["Al", 0.1447, 0.7962, 0.7248], ["O", 0.1157, 0.9329, 0.6484], ["N", 0.4485, 0.9315, 0.956], ["Al", 0.8689, 0.0425, 0.3369], ["N", 0.7889, 0.4093, 0.6457], ["Al", 0.5014, 0.0033, 0.8414], ["O", 0.8787, 0.8847, 0.6479], ["O", 0.6893, 0.5725, 0.5095], ["O", 0.2794, 0.8555, 0.0995], ["O", 0.753, 0.1212, 0.284], ["O", 0.5058, 0.0145, 0.357], ["Al", 0.0341, 0.5147, 0.7851], ["Al", 0.1176, 0.7116, 0.9238], ["Al", 0.8097, 0.8643, 0.5277], ["Al", 0.8095, 0.5992, 0.4312], ["O", 0.5687, 0.9025, 0.7585], ["Al", 0.3864, 0.6938, 0.3545], ["N", 0.2233, 0.7479, 0.6074], ["N", 0.979, 0.1114, 0.2563], ["La", 0.0433, 0.3034, 0.3492], ["O", 0.7034, 0.3449, 0.8355], ["O", 0.4096, 0.0905, 0.7698], ["La", 0.7704, 0.9039, 0.7978], ["La", 0.5365, 0.2488, 0.7344], ["Al", 0.5232, 0.6776, 0.2115], ["O", 0.9907, 0.7573, 0.2051], ["N", 0.1558, 0.6341, 0.0483], ["Al", 0.0843, 0.2768, 0.8216], ["N", 0.2402, 0.9914, 0.4544], ["O", 0.8234, 0.0023, 0.4679]]}, "run_times": ["r²SCAN and HSE06 on the channel's crystal in our DFT code (4 atoms): 11 s on 16 vCPUs (Intel Xeon).", "melt, quench and vibrations of the glass with PET-MAD, 6 runs (115 atoms): 1,053 to 2,786 s each on 4 vCPUs (AMD EPYC, Intel Xeon).", "r²SCAN relaxation of the glass in our DFT code, 6 runs (115 atoms): 162 to 498 s each on 16 vCPUs (AMD EPYC, Intel Xeon).", "levels of the glass in our DFT code, once with HSE06 and twice with dielectric-dependent PBE0, 6 runs (115 atoms): 382 to 1,096 s each on 16 vCPUs (AMD EPYC, Intel Xeon).", "melt and quench of the insulator on the channel with PET-MAD, 10 runs (291 atoms): 947 to 2,076 s each on 16 vCPUs (AMD EPYC).", "r²SCAN relaxation of the stack in our DFT code, 10 runs (381 atoms): 476 to 1,132 s each on 16 vCPUs (Intel Xeon)."]}